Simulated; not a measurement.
{"material": "amorphous In₅₆Al₃₉Si₅ oxide", "family": "amorphous oxide semiconductors", "design": {"base": "In", "second": "Al", "second_percent": 39, "third": "Si", "third_percent": 5, "fourth": null, "fourth_percent": 0}, "nominal_atomic_percent": {"Al": 15.45, "In": 22.18, "O": 60.4, "Si": 1.98}, "method": "The learned potential PET-MAD-S 1.6 cooled 6 melts of about 101 atoms (starting temperature 3300 to 3500 K) at 73 to 76 K/ps, with its pressure corrected to DFT's, to 45% of their starting temperature, and then to 300 K in a few ps. r²SCAN+rVV10 then relaxed each glass's atoms and volume at 0 K. Springs kept the hot anions from pairing. So fast a quench leaves more disorder than a real glass has, and the composition may really crystallise or unmix. VASP then calculated the cells in r²SCAN+rVV10 at one k-point, without spin. A cell counts as relaxed if no force is over 0.15 eV/Å. A learned potential proposes how the ions follow a strain or a field, and directions in which it slides are pinned. That can leave one cell's modulus a fifth too high. The moduli are Voigt's averages, an upper bound. Neighbours are counted within 1.32 times the cation's usual distance to its three nearest anions, and their means are over the cations. The mean bond length averages each kind of bond's median. The formation energy is from the elements' crystals and molecules, whose runs had their own cutoff and k-meshes, with no correction. The electrons' responses are plain r²SCAN's. The spectrum is of independent electrons on a finer mesh, with the empty bands raised by HSE06's shift. Tauc's line is fitted where α is 30,000 to 200,000 per cm, and no gap is given where it ends well below the cells' lowest transitions. The index is at 633 nm, from ε∞ in a finite field, with that spectrum's dispersion.", "check_against_measurements": {"summary": "Against measurements on dense films and bulk glasses of oxides and oxynitrides, this method's mean error, and its root-mean-square error in a change, were: density 1% low and 5% (45 cases); Young's modulus 18% low and 21% (29 cases); index 1% high and 3% (34 cases); dielectric constant κ 3% low and 37% (76 cases); Tauc gap 13% low and 23% (31 cases, and 1 with no value). Over amorphous materials of all sorts, they were 1% high and 2% for 50 bond lengths, and 1% high and 13% for 53 coordination numbers. No formation energy or thermal conductivity was compared.", "properties": {"density": {"bar": "met", "least_change_taken_as_resolved": "12%"}, "Young's modulus": {"bar": "missed, with an error in a change of 21% (23% among films), against a bar of 11% and 64% for predicting no change", "least_change_taken_as_resolved": "26%"}, "refractive index": {"bar": "missed, with an error in a change of 4.1% among films, against a bar of 3.5% and 19% for predicting no change", "least_change_taken_as_resolved": "7%"}, "dielectric constant κ": {"bar": "missed, with an error in a change of 37% (45% among films), against a bar of 15% and 90% for predicting no change", "least_change_taken_as_resolved": "57%"}, "mean bond length": {"bar": "missed, with an error in a change of 2.7% among films, against a bar of 2% and 22% for predicting no change", "least_change_taken_as_resolved": "4%"}, "mean coordination number": {"bar": "missed, with an error in a change of 13% (15% among films), against a bar of 10% and 69% for predicting no change", "least_change_taken_as_resolved": "17%"}}}, "density_g_per_cm3": {"mean": 5.327, "standard_error": 0.078, "cells": 6}, "youngs_modulus_gpa": {"mean": 120.302, "standard_error": 5.329, "cells": 6}, "refractive_index": {"mean": 1.904, "standard_error": 0.012, "cells": 4}, "static_dielectric_constant": {"mean": 12.326, "standard_error": 0.697, "cells": 4}, "mean_coordination": {"mean": 5.071, "standard_error": 0.066, "cells": 6}, "mean_bond_length_angstrom": {"mean": 2.013, "standard_error": 0.008, "cells": 6}, "formation_energy_ev_per_atom": {"mean": -2.401, "standard_error": 0.007, "cells": 6}, "reuss_lower_bound_on_youngs_modulus_gpa": 113.91, "neighbours": {"Al": {"O": {"number": 4.436, "median_distance_angstrom": 1.79}}, "In": {"O": {"number": 5.612, "median_distance_angstrom": 2.162}}, "O": {"Al": {"number": 1.139, "median_distance_angstrom": 1.79}, "In": {"number": 2.055, "median_distance_angstrom": 2.162}, "Si": {"number": 0.131, "median_distance_angstrom": 1.629}}, "Si": {"O": {"number": 4.0, "median_distance_angstrom": 1.629}}}, "notes_on_the_results": {"remarks": ["HSE06's highest filled and lowest empty levels at Γ, which may be a defect's, lie 3.07, 2.73, 3.18, 3.09 eV apart in the cells. It puts the six levels on each side of the gap 1.12 eV further apart, on average, than r²SCAN does.", "No Tauc gap is given, since the fitted line ends below the cells' lowest transitions.", "The cells' own indices are 1.885, 1.891, 1.899, 1.939, and those cells' mean density is 5.361 g/cm³."]}, "run_times": ["melt and quench on the learned potential PET-MAD-S 1.6 (with VASP's single points, to correct its pressure), 6 runs (101 atoms): 2,996 to 5,696 s each on 16 vCPUs (AMD EPYC, Intel Xeon).", "r²SCAN+rVV10 relaxation in VASP, 6 runs (101 atoms): 346 to 3,257 s each on 16 vCPUs (AMD EPYC, Intel Xeon).", "r²SCAN response to a field in VASP, 4 runs (101 atoms): 1,723 to 1,919 s each on 16 vCPUs (AMD EPYC).", "r²SCAN+rVV10 force constants in VASP, 4 runs (101 atoms): 924 to 1,236 s each on 16 vCPUs (AMD EPYC).", "r²SCAN+rVV10 elastic constants in VASP, 6 runs (101 atoms): 820 to 1,709 s each on 16 vCPUs (AMD EPYC, Intel Xeon).", "HSE06 levels in VASP, 4 runs (101 atoms): 230 to 309 s each on 16 vCPUs (AMD EPYC).", "r²SCAN optical spectrum in VASP, 4 runs (101 atoms): 1,351 to 1,667 s each on 16 vCPUs (AMD EPYC)."]}